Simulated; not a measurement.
{"formula": "Zr", "space_group": "P6_3/mmc", "property": "relaxed structure and formation energy", "method": {"name": "r²SCAN", "program": "dft", "known_error": "On elements in our tests, it missed measured volumes by 1.5% on average. Its competing phases and elements may have used any of our builds. Put on one zero, their energies agreed within 0.13 meV per atom in nine of ten, but about one magnetic run in fifty ended in another state."}, "notes": ["DFT took every step of the relaxation. No distortion of lower symmetry was looked for, except any that an order of spins or orbitals brings, so the crystal may be unstable against one.", "The hull is built from a list of measured and predicted phases of these elements, in the same method. Most of those were relaxed by a learned potential and then loosely by DFT, which in a few left the potential's cell as it was.", "In our tests the cohesive energies of 22 transition metals missed by 0.4 eV per atom on average, and a compound carries its elements' errors in proportion.", "The states at the Fermi level are averaged over about 0.1 eV.", "A label such as Zr1 counts that element's sites, in the structure's order."], "caution": "Some of these results are doubtful; see the notes after them.", "structure": {"cell": {"a": 3.229, "c": 15.593}, "sites": [["Zr", "2b", 0, 0, 0.25], ["Zr", "4f", "1/3", "2/3", 0.0826]], "relaxed_in": "r²SCAN", "before_relaxation": {"source": "a calculated one from the Alexandria database", "space_group": "Cmcm", "cell": {"a": 3.812, "b": 4.987, "c": 14.489}, "sites": [["Zr", "4c", 0, 0.1111, 0.25], ["Zr", "8f", 0, 0.3027, 0.584]]}}, "values": {"formation_energy_eV_per_atom": 0.066, "energy_above_hull_meV_per_atom": 66, "cohesive_energy_eV_per_atom": 5.62, "band_gap_eV": 0.0, "states_at_fermi_level_per_eV_per_atom": 1.35, "unenhanced_sommerfeld_coefficient_mJ_per_K2_per_mol_of_atoms": 3.18, "density_g_per_cm3": 6.46, "volume_Å3_per_atom": 23.46, "magnetic_order": "none", "dimensions_of_bonding": 3, "is_polar": false, "nearest_neighbours_Å": {"Zr–Zr": 3.18}, "neighbours": {"Zr1": "12 Zr (6 at 3.21 and 6 at 3.23 Å) [anticuboctahedron]", "Zr2": "12 Zr (3 at 3.18, 3 at 3.21 and 6 at 3.23 Å) [cuboctahedron]"}, "lower_form_from_a_second_start": {"space_group": "P6_3/mmc", "cell": {"a": 3.246, "c": 5.15}, "sites": [["Zr", "2c", "1/3", "2/3", 0.25]]}}, "measured": ["Measured on Zr (α, A3, P63/mmc): Sommerfeld coefficient 2.77 mJ/(K²·mol of atoms).", "Measured on Zr (β (bcc), Im-3m): band gap 0 eV (metallic, no gap).", "Measured on Zr (phase not stated): band gap 0 eV (a metal, no gap).", "Measured on Zr (α, A3, P63/mmc): cohesive energy 145.5 kcal/mol (heat of sublimation at 298 K).", "Measured on Zr (α, P63/mmc): cohesive energy 141.6 kcal/mol, or 6.14 eV per atom (standard sublimation enthalpy).", "Measured on Zr (hexagonal, P63/mmc): cohesive energy 6.25 eV per atom.", "Measured on Zr (hcp, P63/mmc): density 6.57 g/cm³ (293 K).", "Measured on Zr (α, P63/mmc): density 6.5 g/cm³.", "Measured on Zr (hcp, P63/mmc): density 6506 kg/m³.", "Measured on Zr (Im-3m): volume 23.72 Å³/atom (diffraction)."], "notes_on_the_results": {"notes": ["The crystal's relaxation began in space group Cmcm with 6 atoms in the primitive cell, and ended within 0.03 Å of the higher symmetry of space group P6_3/mmc.", "Started from a learned potential's guess instead, DFT relaxes the crystal into another form, with space group P6_3/mmc and 23.49 Å³ per atom, which is 53 meV per atom lower.", "Neighbours in that form: Zr has 12 Zr (6 at 3.18 and 6 at 3.25 Å) [anticuboctahedron].", "The other values and the later notes are of the crystal, and not of that form.", "The formation energy is relative to ω-Zr (lower in r²SCAN than its usual form).", "Another structure of this formula, a measured one (COD 9008523) in space group P6_3/mmc too but with its atoms arranged differently, lies 53 meV per atom below the crystal. That structure has a formation energy of 0.012 eV per atom and 23.5 Å³ per atom, and is listed with 2 atoms in its primitive cell. On its own mesh of k-points, that structure's gap is zero in r²SCAN.", "No lower state came from starting with parallel or opposed spins."]}, "run_times": {"relaxation_and_ground_state": ["The learned potential PET-MAD, first guess at the structure, which DFT may not use (6 atoms): 15 s on 4 vCPUs (Intel Xeon).", "r²SCAN single point, 10 runs (6 atoms): from 10 s (60 k-points, spin-polarised) to 33 s (288 k-points, spin-polarised, light settings) on 4 vCPUs (Intel Xeon), summing to 4.0 min.", "r²SCAN single point, 2 runs (12 atoms, 144 k-points, spin-polarised, light settings): 6 to 7 s each on 16 vCPUs (AMD EPYC).", "r²SCAN relaxation, 6 runs (6 atoms): from 20 s (288 k-points, 4 steps) to 48 s (288 k-points, 13 steps) on 4 vCPUs (Intel Xeon), summing to 3.4 min.", "r²SCAN relaxation, 2 runs (6 atoms, 768 k-points, 6 steps): 11 to 31 s each on 16 vCPUs.", "r²SCAN single point with band energies (6 atoms, 320 k-points, bands at 283 k-points): 11 s on 16 vCPUs (Intel Xeon).", "Together these used 48 vCPU-minutes."]}}